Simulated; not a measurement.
{"formula": "Ti2PtZn", "space_group": "I4/mmm", "property": "magnetic ordering temperature, exchange couplings and magnons", "method": {"name": "r²SCAN linear response, with a classical Monte Carlo", "program": "The DFT code and UppASD 6.0.2"}, "notes": ["The spins are turned slightly, with all the electrons free to relax, and the energy is mapped on E = −Σ J e·e over pairs of unit vectors, so a positive J favours parallel spins.", "The Curie–Weiss temperature is much rougher than an ordering temperature, and can have the wrong sign where couplings compete.", "A coupling's neighbours are the number of such pairs that an atom of its first site has, on average.", "The values leave out spin–orbit coupling.", "The remaining notes are on the crystal's structure and ground state.", "r²SCAN can give a metal moments that are too large, or that the real one lacks, and can choose the wrong order."], "caution": "Some of these results are doubtful; see the notes after them.", "values": {"neel_temperature_K": 190, "mean_field_temperature_K": 307, "curie_weiss_temperature_K": 207, "model_keeps_the_order": true, "magnon_bandwidth_meV": 447, "fastest_magnon_speed_km_per_s": 19, "mean_spins_with_what_they_induce_μB": {"Ti": 0.83}, "chief_couplings": [{"pair": "Ti–Ti", "distance_Å": 2.79, "neighbours": 4, "spins": "parallel", "J_meV": 20.4}, {"pair": "Ti–Ti", "distance_Å": 3.95, "neighbours": 4, "spins": "parallel", "J_meV": -3.0}, {"pair": "Ti–Ti", "distance_Å": 3.95, "neighbours": 2, "spins": "opposed", "J_meV": 2.3}, {"pair": "Ti–Ti", "distance_Å": 4.83, "neighbours": 8, "spins": "opposed", "J_meV": -3.2}, {"pair": "Ti–Ti", "distance_Å": 5.58, "neighbours": 4, "spins": "parallel", "J_meV": -1.9}, {"pair": "Ti–Ti", "distance_Å": 5.58, "neighbours": 8, "spins": "opposed", "J_meV": 0.5}, {"pair": "Ti–Ti", "distance_Å": 6.24, "neighbours": 8, "spins": "parallel", "J_meV": 1.2}, {"pair": "Ti–Ti", "distance_Å": 6.84, "neighbours": 8, "spins": "opposed", "J_meV": 0.6}, {"pair": "Ti–Ti", "distance_Å": 8.37, "neighbours": 4, "spins": "parallel", "J_meV": -1.1}, {"pair": "Ti–Ti", "distance_Å": 8.37, "neighbours": 8, "spins": "parallel", "J_meV": 0.3}]}, "structure": {"cell": {"a": 3.949, "c": 7.887}, "sites": [["Ti", "4d", 0, 0.5, 0.25], ["Pt", "2a", 0, 0, 0], ["Zn", "2b", 0, 0, 0.5]], "relaxed_in": "r²SCAN", "starting_structure": "a calculated one from the Open Quantum Materials Database"}, "ground_state": {"method": "r²SCAN", "program": "dft", "energy_above_hull_meV_per_atom": 64, "magnetic_order": "antiferromagnetic"}, "notes_on_the_results": {"notes": ["In this calculation it is a metal.", "All of one atom's couplings add up to: Ti +79.4 meV. In such a sum each counts as positive where it favours this order. The model fades them out between 12 and 24 Å, and each sum is of the faded ones, though the chief couplings are given whole. In the model, parallel spins lie 13 meV per spin above this order, with the structure held.", "In the model this order is stable against every small turn, so no spiral, canting or other order lies lower.", "Moments this small change their size as they turn, which the model leaves out, so the temperatures may be wrong by a factor of two or more. Couplings that oppose this order cancel 41% of those that favour it. The Monte Carlo's figure is sensitive to errors in that share.", "The magnons are from linear spin-wave theory without anisotropy. The long waves' speed in the slowest direction couldn't be settled. The higher magnons would be broadened by the electrons' spin flips. The model holds these small moments at a fixed size, so its magnons may be far off.", "The response is on a k-mesh of 1,183 points, with a smearing of 0.1 eV.", "A metal's distant couplings converge slowly. In our test on 142 metals of up to 16 atoms, by the force theorem, a k-mesh 1.5 times as fine, with the couplings faded out by 36 Å, changed the mean-field temperature by a median 1%. It changed those stiffnesses and magnon speeds that we would give as values by a median 3%, and one in ten by over 14%, and it reversed the order's stability against small turns in 9 of the metals."]}, "run_times": {"this_property": ["r²SCAN single point (8 atoms, 128 k-points, spin-polarised, light settings): 16 s on 4 vCPUs (Intel Xeon).", "r²SCAN single point with exchange couplings (8 atoms, 1,183 k-points, spin-polarised): 9.0 min on 8 vCPUs (Intel Xeon).", "UppASD, classical Heisenberg Monte Carlo temperature scan with the model's ground state and spin waves (4 spins and 3,768 couplings per cell, supercells of some thousands of spins): 12 min on 4 vCPUs (AMD EPYC).", "Together these used 2.0 vCPU-hours."]}}